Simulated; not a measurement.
{"material": "amorphous Hf₂Ta₂O₉ on Si", "family": "amorphous insulators on silicon, germanium and other cubic channels", "design": {"channel": "Si", "host": "Ta", "guest": "Hf", "share": 0.5, "nitrogen": 0}, "what": "one cell of amorphous Hf₂Ta₂O₉", "formula": "Hf16Ta16O72", "method": "Quenched from the melt with the learned potential PET-MAD, which also gave the vibrations, and relaxed with its cell in r²SCAN (our DFT code). The gap with vibrations is from one snapshot, so its difference from the gap at rest is noisy. A gap is at Γ. It passes over one filled level for every 20 anions, and up to as many empty ones that are spread over fewer than ten atoms. The optical permittivity is from r²SCAN in VASP.", "check_against_measurements": {"summary": "This method failed its check, against internal photoemission from one group on 12 channels and photoemission from seven groups on silicon. Between channels, a change in the insulator's conduction edge over the channel's valence edge was 0.68 eV off (root mean square), where 0.5 was allowed and predicting no change gives 0.70. A change of insulator was 0.69 eV off for electrons, against 0.64, and 0.87 for holes, against 0.92. Without silica, both were about twice as far off as predicting no change. Against internal photoemission, the conduction edges of insulators other than silica lay 0.5 eV too low on silicon, on average, and 0.5 eV too high on germanium. Barriers for holes were 0.7 eV too high on average, and Al₂O₃'s and HfO₂'s on silicon 0.9 to 2.3 eV too high. Nine of the alloy channels weren't compared, SiGe among them. The channel's gap, which the barrier for electrons subtracts, is unchecked, as are the density, the permittivity and the bonds.", "properties": {}}, "caveats": ["By our own rule, a cell is partly crystallised if its cations' strongest Bragg peak is over half a perfect crystal's. Glassy ones have 0.15 to 0.4 of it, and some lie between.", "The hybrid's gaps of these glasses can miss those of real films by about 2 eV either way. Silica's is 9.9 eV against a measured 8.9 (Afanas'ev and Stesmans, 2000)."], "quench_ps": 14.4, "partly_crystallised": false, "density_g_cm3": 7.466, "optical_permittivity_zz": 3.847, "gap_ev": {"r2scan": 4.182, "hse06": 5.287, "dielectric_dependent_pbe0": 6.153, "dielectric_dependent_pbe0_with_vibrations": 6.089}, "cations": {"Hf": {"anions_around": 6.062, "median_bond_angstrom": 2.108}, "Ta": {"anions_around": 5.438, "median_bond_angstrom": 1.937}}, "largest_force_left_ev_angstrom": 0.018, "structure_from_learned_potential": {"lattice_angstrom": [[11.509, 0.0, 0.0], [0.0, 11.509, 0.0], [0.0, 0.0, 11.509]], "sites_fractional": [["O", 0.4675, 0.7072, 0.4104], ["Hf", 0.8318, 0.4965, 0.4513], ["Ta", 0.8238, 0.806, 0.3308], ["Hf", 0.2559, 0.9084, 0.2023], ["O", 0.7305, 0.5453, 0.0029], ["O", 0.0718, 0.3879, 0.1681], ["O", 0.8649, 0.9757, 0.9215], ["Hf", 0.516, 0.3916, 0.3196], ["Hf", 0.7819, 0.233, 0.6246], ["O", 0.2253, 0.5691, 0.3161], ["O", 0.8605, 0.8865, 0.1842], ["O", 0.9254, 0.2703, 0.9466], ["Hf", 0.3319, 0.0383, 0.6168], ["Ta", 0.3123, 0.3094, 0.5827], ["O", 0.7928, 0.3524, 0.7748], ["O", 0.4906, 0.6078, 0.611], ["O", 0.3449, 0.0655, 0.2326], ["O", 0.5536, 0.9353, 0.9286], ["Ta", 0.3537, 0.2092, 0.1654], ["O", 0.3181, 0.3233, 0.2833], ["Ta", 0.3555, 0.6651, 0.2938], ["Hf", 0.7573, 0.9661, 0.5815], ["O", 0.4359, 0.4038, 0.4913], ["O", 0.9894, 0.0597, 0.4857], ["O", 0.6397, 0.0354, 0.6936], ["O", 0.8443, 0.3357, 0.5097], ["O", 0.0629, 0.9794, 0.7743], ["O", 0.432, 0.5364, 0.2207], ["O", 0.7412, 0.2573, 0.1691], ["Hf", 0.0597, 0.2605, 0.0606], ["O", 0.9295, 0.5659, 0.6019], ["O", 0.7328, 0.7037, 0.2291], ["Ta", 0.5051, 0.772, 0.5614], ["O", 0.6909, 0.149, 0.9314], ["O", 0.3513, 0.4353, 0.9899], ["O", 0.7213, 0.5375, 0.5989], ["O", 0.6314, 0.4788, 0.1919], ["Hf", 0.9709, 0.9409, 0.0734], ["O", 0.7641, 0.8549, 0.764], ["O", 0.8109, 0.6827, 0.4481], ["O", 0.1211, 0.3362, 0.9028], ["O", 0.3086, 0.9452, 0.0286], ["Ta", 0.489, 0.6339, 0.7923], ["O", 0.8635, 0.0673, 0.6883], ["O", 0.9034, 0.507, 0.8673], ["O", 0.2011, 0.412, 0.5095], ["Hf", 0.702, 0.1307, 0.3107], ["O", 0.2548, 0.8002, 0.3572], ["O", 0.6104, 0.0827, 0.1673], ["Hf", 0.1238, 0.8442, 0.4588], ["O", 0.1428, 0.9848, 0.3304], ["O", 0.8495, 0.482, 0.2775], ["Ta", 0.9728, 0.357, 0.8171], ["O", 0.9398, 0.708, 0.7777], ["O", 0.0208, 0.489, 0.4222], ["O", 0.6223, 0.3059, 0.6222], ["O", 0.1105, 0.8671, 0.1318], ["O", 0.4042, 0.1767, 0.5474], ["O", 0.4229, 0.9103, 0.541], ["Hf", 0.2463, 0.4621, 0.8604], ["O", 0.3325, 0.3649, 0.7283], ["O", 0.8724, 0.1264, 0.2965], ["O", 0.6119, 0.3721, 0.9625], ["O", 0.5794, 0.241, 0.3539], ["O", 0.4825, 0.7866, 0.7319], ["Ta", 0.5781, 0.4538, 0.5813], ["Ta", 0.9867, 0.6416, 0.9372], ["Ta", 0.7106, 0.476, 0.8558], ["Ta", 0.6297, 0.2149, 0.0665], ["O", 0.6629, 0.8012, 0.5717], ["O", 0.0272, 0.1009, 0.1361], ["Hf", 0.1505, 0.4118, 0.3191], ["O", 0.6403, 0.4658, 0.4217], ["O", 0.227, 0.2129, 0.0716], ["Hf", 0.5025, 0.483, 0.057], ["O", 0.7028, 0.6327, 0.7916], ["Hf", 0.695, 0.9978, 0.8498], ["O", 0.5132, 0.6222, 0.9533], ["O", 0.5613, 0.4738, 0.7643], ["O", 0.1421, 0.6865, 0.5507], ["Hf", 0.0476, 0.0918, 0.6435], ["O", 0.3585, 0.765, 0.1697], ["O", 0.1793, 0.9617, 0.5773], ["Ta", 0.4137, 0.0142, 0.9363], ["O", 0.4467, 0.1542, 0.0134], ["O", 0.9777, 0.2534, 0.6904], ["O", 0.9084, 0.8523, 0.6125], ["O", 0.2013, 0.183, 0.6265], ["O", 0.4957, 0.3108, 0.1489], ["O", 0.1323, 0.5818, 0.9378], ["Ta", 0.0268, 0.1055, 0.3314], ["O", 0.0015, 0.8123, 0.9429], ["O", 0.3552, 0.0366, 0.7862], ["O", 0.7406, 0.9294, 0.3941], ["Ta", 0.9336, 0.8808, 0.794], ["Ta", 0.087, 0.5369, 0.5708], ["Hf", 0.8048, 0.6931, 0.6502], ["O", 0.9807, 0.8164, 0.3714], ["O", 0.1014, 0.2422, 0.3559], ["O", 0.734, 0.1199, 0.4972], ["O", 0.1009, 0.4668, 0.7238], ["O", 0.9223, 0.6215, 0.0831], ["O", 0.3336, 0.5989, 0.7922], ["Ta", 0.7728, 0.5625, 0.1638]]}, "structure_after_r2scan": {"lattice_angstrom": [[11.912, 0.09, 0.039], [0.09, 11.274, 0.155], [0.039, 0.155, 11.435]], "sites_fractional": [["O", 0.4551, 0.71, 0.4167], ["Hf", 0.8317, 0.495, 0.4553], ["Ta", 0.8268, 0.804, 0.3247], ["Hf", 0.2528, 0.9065, 0.195], ["O", 0.7686, 0.4807, 0.0086], ["O", 0.0695, 0.3882, 0.1621], ["O", 0.8652, 0.9814, 0.9162], ["Hf", 0.5306, 0.3953, 0.3269], ["Hf", 0.7794, 0.225, 0.6369], ["O", 0.2155, 0.5693, 0.3107], ["O", 0.8679, 0.8978, 0.1804], ["O", 0.9424, 0.256, 0.939], ["Hf", 0.3291, 0.0438, 0.6137], ["Ta", 0.3111, 0.3197, 0.5805], ["O", 0.7978, 0.3499, 0.7827], ["O", 0.492, 0.6095, 0.6176], ["O", 0.3443, 0.0604, 0.2343], ["O", 0.553, 0.9367, 0.9258], ["Ta", 0.3461, 0.2083, 0.1665], ["O", 0.2889, 0.3122, 0.2796], ["Ta", 0.345, 0.6629, 0.3021], ["Hf", 0.7604, 0.9612, 0.5816], ["O", 0.4432, 0.4115, 0.4922], ["O", 0.9978, 0.0313, 0.4753], ["O", 0.668, 0.0643, 0.7051], ["O", 0.835, 0.3328, 0.517], ["O", 0.0648, 0.9772, 0.7596], ["O", 0.4246, 0.5275, 0.2361], ["O", 0.723, 0.2617, 0.1784], ["Hf", 0.0699, 0.2611, 0.0539], ["O", 0.9259, 0.562, 0.6046], ["O", 0.7439, 0.7067, 0.2174], ["Ta", 0.5072, 0.7766, 0.5613], ["O", 0.6912, 0.1492, 0.9451], ["O", 0.3408, 0.4343, 0.9954], ["O", 0.7183, 0.5402, 0.6032], ["O", 0.625, 0.4933, 0.1857], ["Hf", 0.9739, 0.9456, 0.0658], ["O", 0.7636, 0.8591, 0.763], ["O", 0.8072, 0.6825, 0.4457], ["O", 0.1274, 0.3359, 0.8957], ["O", 0.3174, 0.9405, 0.0243], ["Ta", 0.4845, 0.6324, 0.7968], ["O", 0.879, 0.0577, 0.678], ["O", 0.9319, 0.5051, 0.8634], ["O", 0.202, 0.4214, 0.5033], ["Hf", 0.7026, 0.1291, 0.3183], ["O", 0.2463, 0.8021, 0.3553], ["O", 0.6101, 0.0743, 0.1794], ["Hf", 0.1128, 0.8585, 0.4489], ["O", 0.1379, 0.9887, 0.3138], ["O", 0.8431, 0.4762, 0.2779], ["Ta", 0.9821, 0.3549, 0.8119], ["O", 0.9379, 0.7125, 0.7774], ["O", 0.0137, 0.4872, 0.4211], ["O", 0.6254, 0.3057, 0.6326], ["O", 0.1138, 0.8726, 0.119], ["O", 0.4, 0.1845, 0.5438], ["O", 0.4307, 0.9206, 0.5438], ["Hf", 0.2431, 0.4687, 0.8611], ["O", 0.3309, 0.3743, 0.7265], ["O", 0.869, 0.1414, 0.3039], ["O", 0.5918, 0.371, 0.9717], ["O", 0.5805, 0.2368, 0.3663], ["O", 0.4883, 0.7889, 0.7343], ["Ta", 0.5813, 0.4555, 0.5858], ["Ta", 0.9913, 0.6444, 0.9344], ["Ta", 0.7042, 0.4588, 0.8642], ["Ta", 0.6189, 0.2096, 0.0766], ["O", 0.6606, 0.8037, 0.572], ["O", 0.0221, 0.1063, 0.1376], ["Hf", 0.1411, 0.4115, 0.3152], ["O", 0.6473, 0.4672, 0.425], ["O", 0.2276, 0.1987, 0.065], ["Hf", 0.485, 0.4804, 0.0666], ["O", 0.721, 0.6181, 0.8074], ["Hf", 0.6977, 0.9977, 0.8601], ["O", 0.526, 0.6143, 0.9565], ["O", 0.56, 0.4747, 0.7684], ["O", 0.13, 0.6938, 0.5456], ["Hf", 0.0534, 0.0943, 0.6277], ["O", 0.3525, 0.7559, 0.1696], ["O", 0.1858, 0.967, 0.5686], ["Ta", 0.4168, 0.0177, 0.9337], ["O", 0.4486, 0.1548, 0.0174], ["O", 0.9791, 0.2537, 0.6816], ["O", 0.9, 0.845, 0.6066], ["O", 0.2027, 0.1917, 0.6236], ["O", 0.4872, 0.3086, 0.1633], ["O", 0.1365, 0.588, 0.9403], ["Ta", 0.0188, 0.1099, 0.3227], ["O", 0.0037, 0.8201, 0.9342], ["O", 0.359, 0.0436, 0.7831], ["O", 0.7467, 0.931, 0.3909], ["Ta", 0.9327, 0.8894, 0.7851], ["Ta", 0.081, 0.5413, 0.5651], ["Hf", 0.8048, 0.6879, 0.6584], ["O", 0.9796, 0.8063, 0.3627], ["O", 0.0842, 0.2438, 0.3713], ["O", 0.7393, 0.1197, 0.5005], ["O", 0.1074, 0.47, 0.7172], ["O", 0.9134, 0.628, 0.074], ["O", 0.3345, 0.6094, 0.8017], ["Ta", 0.7738, 0.5546, 0.1588]]}, "run_times": ["r²SCAN and HSE06 on the channel's crystal in our DFT code (8 atoms): 26 s on 16 vCPUs (Intel Xeon).", "melt, quench and vibrations of the glass with PET-MAD, 6 runs (104 atoms): 1,534 to 1,599 s each on 4 vCPUs (AMD EPYC).", "r²SCAN relaxation of the glass in our DFT code, 6 runs (104 atoms): 231 to 659 s each on 16 vCPUs (AMD EPYC, Intel Xeon).", "levels of the glass in our DFT code, once with HSE06 and twice with dielectric-dependent PBE0, 6 runs (104 atoms): 315 to 992 s each on 16 vCPUs (AMD EPYC, Intel Xeon).", "melt and quench of the insulator on the channel with PET-MAD, 10 runs (208 atoms): 1,028 to 1,961 s each on 16 vCPUs (AMD EPYC, Intel Xeon).", "r²SCAN relaxation of the stack in our DFT code, 10 runs (208 atoms): 125 to 600 s each on 16 vCPUs (AMD EPYC, Intel Xeon)."]}